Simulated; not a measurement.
{"series": "interstitial Na in a stack of SiO₂ on strained Si₀.₇₅Ge₀.₂₅(001), by its depth at interface 2, strained Si₀.₇₅Ge₀.₂₅(001) under SiO₂", "what_changes": "its depth, and with it the local bonds and strain, and the potential of any built-in field, which in a glass is an accident of this small cell", "about": "These values are gathered from the members' own records, and the series may have further members that aren't given here. A pair of members is compared in the methods that have both. The methods disagree on it if two put it in opposite orders, each by more than any stated margin, and it's otherwise too close to tell if one is within that margin. Signs are counted likewise. A percentage is null where the mean size is within the margin. Agreement between methods doesn't show that they're right.", "quantities": [{"quantity": "the formation energy of charge +1, in eV, with atoms exchanged with their elements and the Fermi level at the valence edge of Si₀.₇₅Ge₀.₂₅", "methods_and_checks": ["Plane-wave PAW DFT, with waves that fade out about a cutoff of 510 eV and end at 561, the one k-point (¼, ¼, ¼) and 0.01 eV of Gaussian smearing. The meta-GGA r²SCAN and the screened hybrid HSE06 each relaxed all the atoms, at a fixed lattice. Each cell is a periodic stack of 200 to 350 atoms or so, and a charge's images are corrected for in a model of layered dielectrics. Each charge has the lowest form that a search found near that site with the charge kept at the defect. Where a level lies outside the stack's gap, one of its charges is only metastable, and may lie several eV over a form that gives its carrier to the bands. A layer's band edges are calculated apart, in the same functional on a k-mesh, and lined up by the potential at its inner atoms. They are the bulk material's, and lack a thin layer's confinement, though a monolayer's are those of the lone sheet. A crystal's have r²SCAN's shift from spin–orbit coupling, which nothing else has, and a glass's lie in the tails of its bands. Against 10 measured levels of dangling bonds at Si and SiC under SiO₂, HSE06 was 0.58 eV off on average (28% of the gap). That failed our check, as it did no better between like cases than predicting no change. On Si its +1/0 levels were on average 0.31 eV too low (28%), and its 0/−1 levels 0.13 eV too high (12%). On SiC those of a C adatom over a second-layer C, which may not be the measured centre, were 2.01 eV too high (62%). Against 46 measured levels of main-group defects in bulk crystals, placed in the middle of such stacks' channels, HSE06 gave a value for 43, and was 0.13 eV off on average (7% of the gap). That missed our marks, but beat predicting no change between like cases. Against 24 measured levels of transition metals placed likewise, HSE06 was 0.18 eV off on average (13% of the gap). That passed our check. Against 9 measured levels in insulators, which are less surely assigned, HSE06 gave a value for 7, and was 0.54 eV off on average (8% of the insulator's calculated gap), mostly too low. That missed our marks, but beat predicting no change between like cases. Against 36 measured valence offsets at insulators, HSE06 was 0.73 eV off on average (36% of their size), mostly too low. That missed our marks, but beat predicting no change between like cases. HSE06's isotropic hyperfine couplings were a median of 22% from 9 measured ones. That missed our marks, but beat predicting no change between like cases. On SiO₂ on strained Si₀.₇₅Ge₀.₂₅(001): The disorder of so small a cell leaves a built-in field of about 0.5 V/nm in the film, in HSE06, which shifts its levels with depth. The alloy's order has two planes of pure Si and two of half Ge in turn, which a trend with depth will follow. The three planes beside interface 2 have no Ge."], "members": [{"member": "4.9 Å into the amorphous SiO₂ from interface 1, strained Si₀.₇₅Ge₀.₂₅(001) under SiO₂ (started beside O182)", "note": "Its own record counts from the other face of Si₀.₇₅Ge₀.₂₅, whose edge differs by +0.08 eV in HSE06.", "HSE06": -1.53, "HISS": -1.78, "r²SCAN": -1.45}, {"member": "2.2 Å into the amorphous SiO₂ from interface 2, strained Si₀.₇₅Ge₀.₂₅(001) under SiO₂ (started beside O189)", "HSE06": -1.6, "HISS": -1.86, "r²SCAN": -1.55}, {"member": "2.2 Å into the amorphous SiO₂ from interface 2, strained Si₀.₇₅Ge₀.₂₅(001) under SiO₂ (started beside Si3)", "HSE06": -1.6, "HISS": -1.86, "r²SCAN": -1.55}, {"member": "1.8 Å into the amorphous SiO₂ from interface 2, strained Si₀.₇₅Ge₀.₂₅(001) under SiO₂ (started beside O205)", "note": "In HSE06's charge 0 and −1 the defect's rebonding has left Si7 short of a bond, about 6 Å away and 0.8 Å into the Si₀.₇₅Ge₀.₂₅ from interface 2, strained Si₀.₇₅Ge₀.₂₅(001) under SiO₂. A carrier on such an atom counts as staying at the defect, but the place given and the model of the images don't follow it there. ", "HSE06": -1.1, "HISS": -1.35, "r²SCAN": -1.07}, {"member": "6.1 Å into the Si₀.₇₅Ge₀.₂₅ from interface 2, strained Si₀.₇₅Ge₀.₂₅(001) under SiO₂ (started beside Si56)", "HSE06": 1.21, "HISS": 1.11, "r²SCAN": 1.27}], "agreement": {"margin": 0.05, "all methods": {"on_each_member's_sign": {"agree": 5, "disagree": 0}, "on_each_pair's_order": {"agree": 9, "disagree": 0, "too_close_to_tell": 1}}, "HISS against HSE06": {"on_each_member's_sign": {"agree": 5, "disagree": 0}, "on_each_pair's_order": {"agree": 9, "disagree": 0, "too_close_to_tell": 1}, "mean_difference": -0.224, "mean_absolute_difference_as_percent_of_the_mean_size": 15.9, "mean_absolute_difference_in_changes_between_members_as_percent_of_their_mean_size": 5.4}, "r²SCAN against HSE06": {"on_each_member's_sign": {"agree": 5, "disagree": 0}, "on_each_pair's_order": {"agree": 9, "disagree": 0, "too_close_to_tell": 1}, "mean_difference": 0.054, "mean_absolute_difference_as_percent_of_the_mean_size": 3.8, "mean_absolute_difference_in_changes_between_members_as_percent_of_their_mean_size": 1.8}}}]}